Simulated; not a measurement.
{"formula": "Sr3SnO", "space_group": "Pm-3m", "property": "core-level shift in X-ray photoemission", "of": {"line": "O 1s", "reference": "IrO₂, in space group 136"}, "method": {"name": "r²SCAN without spin–orbit coupling, with a core electron taken out of one atom in a supercell of 40 atoms, and the valence electrons relaxed (ΔSCF). Our own script subtracts the reference crystal's result", "program": "VASP 6.6.1", "known_error": "In our tests on 43 lines of metals it missed the measured shifts by 0.3 eV on average, and Pd's and Pt's in intermetallics were about 0.6 too high."}, "notes": ["A positive shift is a higher binding energy than the reference's. The initial-state part is from the level's depth in the ground state, and the screening part is positive where the hole is screened less well than in the reference. Satellites, vibrations and surfaces are left out.", "The level's depth is from the crystal's own cell, and the screening part from two runs of the supercell with the same settings, with the hole and without. There the hole's atom is a species of its own, and the others may have softer PAW files.", "The reference was calculated at its measured structure."], "caution": "Some of these results are doubtful; see the notes after them.", "values": {"binding_energy_from_the_fermi_level_eV": 530.07, "binding_energy_shift_eV": 0.07, "initial_state_part_eV": -0.69, "screening_part_eV": 0.76, "counted_from": "the Fermi level", "reference_counted_from": "the Fermi level"}, "structure": {"cell": {"a": 5.121}, "sites": [["Sr", "3c", 0, 0.5, 0.5], ["Sn", "1a", 0, 0, 0], ["O", "1b", 0.5, 0.5, 0.5]], "relaxed_in": "r²SCAN+rVV10", "starting_structure": "a calculated one from the Materials Project"}, "ground_state": {"method": "r²SCAN+rVV10", "program": "our DFT code", "energy_above_hull_meV_per_atom": 0, "magnetic_order": "none"}, "notes_on_the_results": {"notes": ["The crystal has too few states at the Fermi level to take the hole's electron, so the supercell is left charged, with no correction for that. The energies may be too low by 0.1 to 0.3 eV.", "The remaining notes are on the crystal's structure and ground state.", "The ground state's bands, in r²SCAN+rVV10, touch or overlap only slightly, and that functional can close a real gap."]}, "run_times": {"this_property": ["VASP, r²SCAN ground state with its core levels, 2 runs: 35 s (5 atoms, 686 k-points) and 61 s (6 atoms, 1,408 k-points) on 16 vCPUs (AMD EPYC).", "VASP, r²SCAN ΔSCF core-level binding energy from a ground state and a core-hole run, 3 runs: from 2.0 min (40 atoms, 3×3×3 k-mesh) to 15 min (48 atoms, 75 k-points) on 16 vCPUs, summing to 19 min.", "Together these used 5.5 vCPU-hours.", "Its runs, timed or not, include those on its reference."]}}